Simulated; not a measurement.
{"film": "amorphous InGaZnO₄ of low density (5.24 g/cm³)", "defect": "an oxygen vacancy", "series": "Oxygen vacancies in amorphous InGaZnO₄ of low density (5.24 g/cm³), from site to site", "method": "Plane-wave PAW DFT in our DFT code, at the one k-point (¼, ¼, ¼) and at the film's own fixed lattice. r²SCAN found the structures, with the middle of a smooth cutoff at 330 eV in the searches and then at 540 eV. HSE06, DD-PBE0 and HISS are single points at those structures, at 510 eV. DD-PBE0 has 1/ε∞ = 0.307 of exact exchange, by the film's calculated ε∞, and HISS is a double range-separated hybrid. An even number of electrons was relaxed without spin, and then tested for a lower magnetic state in r²SCAN, but in the hybrids only at saddles with a narrow gap. \"HSE06, relaxed\" is no single point, but has each structure converged again in HSE06. At each charge DFT relaxed starting structures about the site, and for a full shell that stayed there a learned potential proposed more. The lowest form at the site was taken, which needn't be the lowest in the cell. Where hops were searched, it then settled, step by step, into any lower minimum that it reaches with its electrons kept, either over less than 0.2 eV or, if that minimum is no hop away, by a way no higher than its lowest hop. Values are for the settled form unless they say otherwise. A vacancy lies at that O site of the perfect film which is left over when all O are matched to those by the least movement, so it can move while trapped electrons stay on some of the same metals. An ionised one often settles at another site, and its main level then includes that move. Annealing, which wasn't done, would let an ionised one find lower sites and the glass close up further about it, and so raise its levels. A formation energy has the Fermi level at the conduction edge, counts O from ½O₂ and H from ½H₂ at rest, and has Kumagai and Oba's correction for a charge's images. A level (q/q′) is the Fermi level at which those charges tie. Levels are counted from the same method's conduction edge in the perfect cell, with its atoms at rest, so a negative one is in the gap and a positive one in the band. That edge is at Γ, from a 2×2×2 mesh. Electrons that spread over more than a quarter of the atoms are the band's, and give no value. Atoms' shares and charges, lengths and harmonic wavenumbers are r²SCAN's. A free energy adds the ideal gas and three modes for each atom that comes or goes, and no other change in the film's vibrations or edges. To see whether the glass itself had relaxed, each full shell's form was undone, with any missing O put back in the best of up to 25 holes. A form one hop away wasn't, and may include such a gain. It's the end of one of the lowest few hops, and others may end lower. In, Ga and Zn count as bonded to O within 2.65, 2.35 and 2.5 Å, and to H within 2.45, 2.2 and 2.25. A bond to O is broken or made if it passes that by 0.15 Å on both sides. Coordinates are in Å from the O, the vacant site, the H or the middle of two H.", "film's_making": "The film is modelled by 8 cubic, periodic and stoichiometric cells of 168 atoms, with no surface and no hydrogen of their own. A learned potential cooled each from a melt, at 10 K/ps from 1,900 to 700 K, in a swollen box that it then released, which left it less dense, with wider voids. r²SCAN relaxed the cells to zero pressure, though a cube keeps a shear stress of about 1 GPa, and aged them: it put a vacancy (neutral, and +2) or a proton at each O, or a hydride beside each metal atom, relaxed, undid that and relaxed again, and kept any form that was over 0.04 eV lower with no O–O or metal–metal bond. A wider search can still find lower ones. A sputtered or ALD film isn't made so, and its structure may differ.", "known_errors": "At 34 sites r²SCAN's search was repeated with twice the effort and another seed. Of their 60 forms, 49 kept their energy within 0.05 eV. Seven came out lower, by up to 0.4 eV (about 30% of r²SCAN's gap), and four higher, by up to 0.75. Forms in five compositions were relaxed again in cells eight times as large, in r²SCAN at the lower cutoff and with no new search. Some bare vacancies then gave their electrons to the band, and fell by 0.4 to 1.5 eV (30% of r²SCAN's gap or more), so the small cell can hold forms that a film wouldn't. They were all three neutral ones whose filled level lay within 0.3 eV of the conduction edge, three of 13 from there to 0.7, and seven of nine at +1 within 0.6, but none of 13 deeper forms. With electrons kept at the defect, 39 levels moved by 0.05 eV (root mean square; 4% of that gap), and 81 formation energies by 0.06, but 20 others, in which more than five atoms move over 0.5 Å, by 0.18 (15%). At the same structures, 16 r²SCAN levels differed in VASP by 0.04 eV, and 40 formation energies by 0.07 (root mean squares; 3 and 5% of the gap). From each method's conduction edge, 29 levels lay on average 0.57 eV higher in r²SCAN than in the RPA with G₀W₀'s edge, and 0.40 higher in HSE06 (19 and 14% of G₀W₀'s gap). DD-PBE0's and HISS's differed from the RPA's by 2 and 5% of it (root mean squares), though their gaps are 17% wider. Where the ionised vacancy barely stays at its site, how far it settles depends on the search. ", "lab_check": "We found no measured thermodynamic level or formation energy of this defect in an amorphous film, so those and their trends with composition are unchecked. In crystalline ZnO, each method makes the vacancy deep, with no stable +1 charge, as is observed. Its filled level's depth there was 32% (1.0 eV) less than its absorption peak's energy in HSE06, which misses our bar of 0.8 eV, and 9 to 11% less in DD-PBE0 and HISS. With no bar set, 53 neutral vacancies' filled levels in amorphous InGaZnO₄ were compared with the mean optical depths of states in two sorts of transistor, which were put down to vacancies only by comparison with DFT. On average HSE06's were 17 and 31% too shallow, DD-PBE0's 36 and 13% too deep, and HISS's within 15%. HSE06's gap of amorphous InGaZnO₄ is 21% under measured ones, and DD-PBE0's and HISS's are 8 to 9% over.", "cell": {"atoms": "In24 Ga24 Zn24 O96", "side_Å": 13.34, "film's_density_g/cm³": 5.24}, "site": "cell 8, site 141 (Ga2Zn), an O that was chosen at random, apart from its cell's others", "that_O_in_the_perfect_film": {"its_metals_(and_how_many_O_each_has)": "Ga at 1.81 Å (4 O), Ga at 1.84 Å (4 O), Zn at 2.01 Å (4 O)", "Bader_charge_e": -1.33, "electron's_potential_energy_over_the_mean_at_O_eV": -0.12, "atoms_within_3.5_Å_xyz": "O 0.00 0.00 0.00; Ga 1.53 0.86 -0.45; Ga -1.58 0.13 -0.94; Zn 0.33 -1.33 1.46; O 2.08 -1.68 0.70; O -2.78 -0.38 0.30; O 1.03 2.52 -1.12; O -1.33 -0.74 -2.53; O 2.57 -0.01 -1.67; O -1.85 1.85 -1.73; O -0.53 -0.62 3.05; Ga -0.70 3.02 -0.88; O 2.73 1.67 0.69; In 2.21 -2.04 -1.40; O -1.16 2.98 0.91; O -0.76 -3.04 1.36"}, "cell's_gap_eV": {"r²SCAN": 1.46, "HSE06": 2.59, "DD-PBE0": 3.84, "HISS": 3.47, "HSE06, relaxed": 2.65}, "calculated_static_permittivity_in_the_correction": 10.0, "charges": [{"charge": "+2", "starting_structures": "28, of which 5 went to another place or bonding", "has_settled_at_another_O_site": {"its_metals_(and_how_many_O_each_has)": "Ga at 1.81 Å (4 O), Ga at 1.86 Å (4 O), In at 2.15 Å (6 O)", "Bader_charge_e": -1.32, "electron's_potential_energy_over_the_mean_at_O_eV": -0.06}, "from_the_chosen_site_Å": 2.94, "film's_change": {"furthest_move": "O by 1.85 Å", "move_over_0.5_Å": "2 O and 1 In", "bonds_broken": "2 In–O", "bonds_made": "1 In–O and 2 Ga–O"}, "atoms_within_3.5_Å_xyz": "O -1.01 -1.43 0.57; Ga -1.86 0.28 0.40; Ga 0.71 -1.92 0.90; O 1.55 -0.53 1.69; O -1.63 1.97 -0.31; O 1.19 2.19 -1.00; In 1.97 1.58 0.91; O 1.53 -2.50 -0.61; O -2.23 0.44 2.18; O 0.47 2.32 2.10; Ga -0.45 2.67 -1.64; O 1.96 -0.16 -2.51; O -3.06 -0.61 -0.70; Zn -0.69 1.24 3.15; Ga -2.59 -2.35 -0.01", "formation_energy_eV": {"r²SCAN": 3.91, "HSE06": 4.22, "DD-PBE0": 5.36, "HISS": 5.33, "HSE06, relaxed": 4.29}, "of_which_the_images'_correction_in_r²SCAN_eV": 0.53, "a_lower_form_one_hop_away": {"hop": "the vacancy moves", "barrier_in_r²SCAN_eV": 1.1, "formation_energy_eV": {"r²SCAN": 3.77, "HSE06": 4.0, "DD-PBE0": 5.11, "HISS": 5.0, "HSE06, relaxed": 4.12}}, "formation_energy_at_the_chosen_site,_before_it_settles_eV": {"r²SCAN": 4.04, "HSE06": 4.36, "DD-PBE0": 5.5, "HISS": 5.49, "HSE06, relaxed": 4.47}}, {"charge": "+1", "starting_structures": "4, of which 2 gave electrons to the conduction band", "trapped_electrons": {"of_the_highest_filled_level": "Ga with 3 O has 26% (and gains 0.47 e), Ga with 4 O has 12% (and gains 0.20 e)", "closest_of_those_metals": "Ga–Ga at 3.23 Å, against 3.24 in the perfect film"}, "film's_change": {"furthest_move": "Zn by 0.90 Å", "move_over_0.5_Å": "1 Zn and 1 O", "bonds_broken": "1 In–O and 1 Zn–O", "bonds_made": "2 In–O, 1 Ga–O and 1 Zn–O"}, "trapped_electrons'_Kohn–Sham_level_eV": {"r²SCAN": -0.94, "HSE06": -1.52, "DD-PBE0": -2.61, "HISS": -2.07, "HSE06, relaxed": -1.5}, "formation_energy_eV": {"r²SCAN": 4.68, "HSE06": 4.85, "DD-PBE0": 5.52, "HISS": 5.74, "HSE06, relaxed": 4.89}, "of_which_the_images'_correction_in_r²SCAN_eV": 0.15}, {"charge": "0", "starting_structures": "27, of which 5 gave electrons to the conduction band", "trapped_electrons": {"of_the_highest_filled_level": "Ga with 3 O has 19% (and gains 0.66 e), Ga with 3 O has 16% (and gains 0.57 e)", "closest_of_those_metals": "Ga–Ga at 2.57 Å, against 3.24 in the perfect film"}, "film's_change": {"furthest_move": "Ga by 0.42 Å"}, "atoms_within_3.5_Å_xyz": "Ga -1.19 0.21 -0.80; Ga 1.27 0.82 -0.40; Zn 0.40 -1.41 1.62; O -2.49 -0.29 0.40; O 2.03 -1.63 0.69; O -1.19 -0.73 -2.41; O 2.42 0.02 -1.62; O 1.02 2.55 -1.16; O -1.82 1.86 -1.72; O 2.59 1.63 0.69; O -0.53 -0.61 3.05; Ga -0.70 3.08 -0.92; In 2.21 -2.02 -1.43; O -1.17 3.00 0.88; O -0.72 -3.04 1.37; Zn -2.60 -2.20 0.77", "trapped_electrons'_Kohn–Sham_level_eV": {"r²SCAN": -1.28, "HSE06": -2.01, "DD-PBE0": -3.14, "HISS": -2.65, "HSE06, relaxed": -2.06}, "formation_energy_eV": {"r²SCAN": 3.95, "HSE06": 3.83, "DD-PBE0": 3.95, "HISS": 4.26, "HSE06, relaxed": 3.83}, "a_lower_form_one_hop_away": {"hop": "the vacancy moves", "barrier_in_r²SCAN_eV": 2.15, "formation_energy_eV": {"r²SCAN": 3.49, "HSE06": 3.35, "DD-PBE0": 3.48, "HISS": 3.83, "HSE06, relaxed": 3.33}}}], "level_(+2/0)_from_the_conduction_edge_eV": {"r²SCAN": 0.02, "HSE06": -0.2, "DD-PBE0": -0.71, "HISS": -0.53, "HSE06, relaxed": -0.23}, "that_level_with_the_lower_forms_one_hop_away_eV": {"r²SCAN": -0.14, "HSE06": -0.33, "DD-PBE0": -0.81, "HISS": -0.58, "HSE06, relaxed": -0.39}, "stable_charge_at_the_conduction_edge,_before_any_hop": {"r²SCAN": "+2", "HSE06": "0", "DD-PBE0": "0", "HISS": "0", "HSE06, relaxed": "0"}, "those_methods_agree_on_it": false, "levels_with_every_charge_at_the_chosen_site_eV": {"(+2/0)": {"r²SCAN": -0.04, "HSE06": -0.27, "DD-PBE0": -0.77, "HISS": -0.61, "HSE06, relaxed": -0.32}, "(+2/+1)": {"r²SCAN": 0.64, "HSE06": 0.49, "DD-PBE0": 0.02, "HISS": 0.25, "HSE06, relaxed": 0.42}, "(+1/0)": {"r²SCAN": -0.73, "HSE06": -1.02, "DD-PBE0": -1.57, "HISS": -1.48, "HSE06, relaxed": -1.05}}, "correlation_energy_U_there,_the_second_electron's_level_less_the_first's_eV": {"r²SCAN": -1.38, "HSE06": -1.51, "DD-PBE0": -1.59, "HISS": -1.73, "HSE06, relaxed": -1.47}, "notes": ["At charge +1, the program warns of unconfirmed_state in r²SCAN, HSE06, DD-PBE0 and HISS.", "In r²SCAN, the other charge is the stable one after that hop."], "note_on_the_runs": "A run of rough relaxations has up to four, with the time of all and the steps of the longest.", "run_times": ["rough r²SCAN relaxations of a search, in our DFT code, 26 runs (167 to 168 atoms): 42 to 695 s each on 8 vCPUs (AMD EPYC).", "relaxations with a learned potential, and not DFT, 2 runs (167 atoms): 3 s each on one shared H100.", "r²SCAN relaxation and single point, in our DFT code, 5 runs (167 to 168 atoms): 208 to 957 s each on 8 vCPUs (AMD EPYC, Intel Xeon).", "single points in HSE06, DD-PBE0, HISS, with the search for lower states, in our DFT code, 4 runs (167 to 168 atoms): 43 to 50 s each on one H200.", "HSE06 relaxation and single point, in our DFT code, 4 runs (167 to 168 atoms): 22 to 38 s each on one H200.", "rough r²SCAN relaxations of a search, in our DFT code, 2 runs (167 atoms): 287 to 357 s each on 4 vCPUs (AMD EPYC).", "single points in HSE06, DD-PBE0, HISS, with the search for lower states, in our DFT code (167 atoms): 205 s on one H100.", "HSE06 relaxation and single point, in our DFT code (167 atoms): 65 s on one H100.", "the molecule O₂ in each method, in our DFT code (2 atoms): 46 s on one H200.", "r²SCAN force constants by finite differences, in our DFT code (168 atoms): 277 s on 8 vCPUs (AMD EPYC).", "single points in r²SCAN, HSE06, DD-PBE0, HISS, with the search for lower states, in our DFT code (168 atoms): 135 s on one H200.", "single points in HSE06, with the search for lower states, in our DFT code (168 atoms): 37 s on one H200."]}